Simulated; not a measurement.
{"formula": "Cs2Pd(SeO3)2", "space_group": "C2/m", "property": "relaxed structure and formation energy", "method": {"name": "r²SCAN", "program": "dft", "known_error": "On oxides and halides in our tests, it missed measured formation enthalpies by 0.07 eV per atom and volumes by 1% on average. Its competing phases and elements may have used any of our builds. Put on one zero, their energies agreed within 0.13 meV per atom in nine of ten, but about one magnetic run in fifty ended in another state."}, "notes": ["A learned potential took the relaxation's first steps, and DFT finished it. No distortion of lower symmetry was looked for, except any that an order of spins or orbitals brings, so the crystal may be unstable against one.", "The hull is built from a list of measured and predicted phases of these elements, in the same method. Most of those were relaxed by a learned potential and then loosely by DFT, which in a few left the potential's cell as it was.", "In our tests the cohesive energies of 22 transition metals missed by 0.4 eV per atom on average, and a compound carries its elements' errors in proportion.", "A label such as O1 counts that element's sites, in the structure's order.", "The formation energy is relative to bcc Cs, fcc Pd (ferromagnetic in r²SCAN, unlike the real metal; the moments lower that metal by about 10 meV per Pd atom), trigonal Se and O₂ molecules.", "Our list of phases has no other structure of this formula, so none was compared.", "In our tests on compounds of Rh, Ir, Pd, Pt or Au with oxygen or a halogen, the gap in r²SCAN was typically 30 to 50% narrower than HSE06's, which may itself be too wide."], "values": {"formation_energy_eV_per_atom": -1.173, "energy_above_hull_meV_per_atom": 52, "cohesive_energy_eV_per_atom": 3.68, "band_gap_eV": 1.9, "gap_is_direct": true, "least_direct_gap_eV": 1.9, "density_g_per_cm3": 4.36, "volume_Å3_per_atom": 21.69, "magnetic_order": "none", "dimensions_of_bonding": 3, "is_polar": false, "nearest_neighbours_Å": {"Se–O": 1.66, "Pd–O": 2.02, "Cs–O": 2.92}, "neighbours": {"Cs": "7 O at 2.92 to 3.49 Å", "Pd": "4 O at 2.02 Å [PdO₄ square, angles 83 to 97°]", "Se": "3 O (1 at 1.66 and 2 at 1.72 Å) [SeO₃ trigonal pyramid]", "O1": "1 Se at 1.66 Å and 3 Cs (1 at 2.92 and 2 at 3.26 Å)", "O2": "1 Se at 1.72 Å, 1 Pd at 2.02 Å (Se–O–Pd 131°) and 2 Cs at 3.15 and 3.49 Å"}, "shortest_distances_of_other_pairs_Å": {"Cs–Se": 3.81}, "lowest_mixture_of_other_formulas": [{"formula": "Cs2Se2O5", "space_group": "Pbca", "share_of_atoms": 0.818, "formation_energy_eV_per_atom": -1.366, "structure_is_by_analogy": true}, {"formula": "PdO", "space_group": "P4_2/mmc", "share_of_atoms": 0.182, "formation_energy_eV_per_atom": -0.586, "structure_is_from": "the Materials Project"}], "energy_above_that_mixture_meV_per_atom": 52}, "structure": {"cell": {"a": 13.66, "b": 5.375, "c": 7.608, "beta": 121.32}, "sites": [["Cs", "4i", 0.1994, 0, 0.7244], ["Pd", "2a", 0, 0, 0], ["Se", "4i", 0.471, 0, 0.7006], ["O", "4i", 0.3872, 0, 0.1527], ["O", "8j", 0.0804, 0.2487, 0.231]], "relaxed_in": "r²SCAN", "before_relaxation": {"source": "a calculated one from the Alexandria database", "space_group": "C2/m", "cell": {"a": 13.978, "b": 5.466, "c": 7.785, "beta": 121.12}, "sites": [["Cs", "4i", 0.2069, 0, 0.7287], ["Pd", "2a", 0, 0, 0], ["Se", "4i", 0.4757, 0, 0.7036], ["O", "4i", 0.3834, 0, 0.157], ["O", "8j", 0.0757, 0.2474, 0.2293]]}}, "notes_on_the_results": {"notes": ["Through its 4 O, Pd shares corners with 4 Se. Through its 3 O, Se shares corners with 2 Pd. That count leaves out Cs.", "No moments survive from a start with parallel spins.", "The band gap is direct, at a point near k = (1, 0.45, −0.5). Here k is in the reciprocal axes of the conventional cell."]}, "run_times": {"relaxation_and_ground_state": ["The learned potential PET-MAD, first guess at the structure, which DFT may not use (11 atoms): 13 s on 4 vCPUs (AMD EPYC).", "r²SCAN single point, 2 runs (11 atoms): 12 s (45 k-points, spin-polarised) and 21 s (192 k-points) on 4 vCPUs (Intel Xeon).", "r²SCAN relaxation (11 atoms, 45 k-points, 8 steps): 20 s on 4 vCPUs (Intel Xeon).", "r²SCAN single point with band energies (11 atoms, 45 k-points, bands at 89 k-points): 10 s on 16 vCPUs (Intel Xeon).", "r²SCAN single point with band energies (11 atoms, 45 k-points, bands at 25 k-points): 12 s on 4 vCPUs (Intel Xeon).", "Together these used 7.9 vCPU-minutes."]}}